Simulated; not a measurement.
{"formula": "Ca2Pd4AgAs3", "space_group": "P-4m2", "property": "orbital make-up of the electronic states", "method": {"name": "r²SCAN, with Löwdin's projections of the states", "program": "our DFT code", "known_error": "In our tests on 61 crystals, our DFT code and VASP agreed within 0.05 eV on a centre and 1 point on a share nine times in ten, but another choice of orbitals often changes a share by 10 to 60% of itself, and typically moves a centre by 0.1 eV, or by 0.3 for an early metal's d and 0.7 for a metal's p."}, "notes": ["Our DFT code projects the states on free atoms' orbitals, made orthogonal by Löwdin's method, and our own script averages over energy, so counts and shares are approximate.", "A shell's centre is the mean energy of the middle 80% of its filled states, over all its element's atoms, and its marks are the means around their 10% and 90% points. Its count includes its share of the bonds, so a formally empty shell has one too.", "Energies are from the Fermi level, and states are counted down to −12 eV, or −17 for As 4s and As 4p. A shell may have gaps between its marks, so its centre is a mean and needn't be a level. Weight in a distant band can pull a mark far out, and the centre too.", "Densities of states are of both spins, and are converged to about 5%, except beside narrow peaks and in dips. Those at the Fermi level are averaged over about 0.1 eV, so beside a steep edge they take in its tail.", "The rest of the states lies in shells that aren't named, such as most elements' outer s, or in no orbital, as between the atoms. Most metals' empty p shells aren't projected on, so their neighbours' counts and shares take in part of that weight.", "The empty d shell of Ca is projected on for the shares, and not for the counts.", "The d shell of Ca is wide enough to take in part of the neighbours' states, so its weight at the Fermi level can be too high."], "values": {"filled_shells": {"Pd 4d": {"electrons_per_atom": 9.4, "centre_eV": -3.3, "lower_mark_eV": -5.2, "upper_mark_eV": -1.6}, "Ag 4d": {"electrons_per_atom": 9.9, "centre_eV": -4.78, "lower_mark_eV": -5.7, "upper_mark_eV": -2.5}, "As 4s": {"electrons_per_atom": 1.7, "centre_eV": -11.55, "lower_mark_eV": -12.2, "upper_mark_eV": -5.7}, "As 4p": {"electrons_per_atom": 3.9, "centre_eV": -3.68, "lower_mark_eV": -5.8, "upper_mark_eV": -0.5}}, "states_at_the_fermi_level_per_eV_per_atom": 0.51, "mean_states_per_eV_per_atom_in_ranges_from_the_fermi_level": {"−1.5 to 0 eV": 0.52, "−0.3 to 0 eV": 0.53, "0 to 0.3 eV": 0.43, "0 to 1.5 eV": 0.34}, "shares_at_the_fermi_level_percent": {"As 4p": 37, "Pd 4d": 34, "Ca 3d": 12, "As 4s": 4, "Ag 4d": 1, "the rest": 12}, "states_at_the_fermi_level_per_eV_per_atom_of_its_element": {"Ca 3d": 0.3, "Pd 4d": 0.44, "Ag 4d": 0.075, "As 4s": 0.059, "As 4p": 0.63}}, "structure": {"cell": {"a": 4.251, "c": 10.609}, "sites": [["Ca", "2g", 0, 0.5, 0.2463], ["Pd", "1a", 0, 0, 0], ["Pd", "1b", 0.5, 0.5, 0], ["Pd", "2g", 0, 0.5, 0.6453], ["Ag", "1c", 0.5, 0.5, 0.5], ["As", "1d", 0, 0, 0.5], ["As", "2g", 0, 0.5, 0.8692]], "relaxed_in": "r²SCAN", "starting_structure": "a calculated one from the Alexandria database"}, "ground_state": {"method": "r²SCAN", "program": "our DFT code", "energy_above_hull_meV_per_atom": 81, "magnetic_order": "none"}, "notes_on_the_results": {"notes": ["Within 1.5 eV of the Fermi level the density of states, per eV and atom and averaged over about 0.1 eV, is highest (0.63) at −0.60 eV. Within 1.5 eV of the Fermi level it is lowest (0.27) at the upper end of that range."]}, "run_times": {"this_property": ["Our DFT code, r²SCAN single point with density of states, 2 runs (10 atoms, 256 k-points, 1,792-point k-mesh for the density of states): 74 to 80 s each on 16 vCPUs (Intel Xeon).", "Of these, the runs added for the analysis of the shells (methods run: r²SCAN) used 21 vCPU-minutes.", "Of these, the runs added for the analysis of the Fermi level (methods run: r²SCAN) used 20 vCPU-minutes.", "A calculation may also rest on runs that weren't added for it."]}}